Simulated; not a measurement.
{"formula": "Sc6Ge2AsS3", "space_group": "C2/m", "property": "Bader charges", "method": {"name": "r²SCAN, with Bader's analysis of the density", "program": "our DFT code", "known_error": "In our tests on over 100 crystals, our DFT code's and VASP's mean charges of an element differed by 0.01 e in the median, and by about 0.3 e at most, in perchlorates, where our DFT code's match a calculation with all the electrons."}, "notes": ["A Bader charge is not an oxidation state: in a salt it's usually smaller, and in an alloy it also counts how the atoms share the space.", "Our own script averages the atoms' charges, and gives any maximum of the density on a bond between two like atoms of a non-metal or metalloid to those atoms.", "Electrons between the atoms, as in an electride, count as an atom's unless the density has a maximum there."], "values": {"mean_charges_e": {"Sc": 1.65, "Ge": -1.83, "As": -1.73, "S": -1.5}, "mean_basin_volumes_Å3": {"Sc": 11.1, "Ge": 29.2, "As": 28.9, "S": 26.3}}, "structure": {"cell": {"a": 16.576, "b": 3.791, "c": 7.618, "beta": 103.53}, "sites": [["Sc", "4i", 0.1665, 0, 0.5832], ["Sc", "4i", 0.1671, 0, 0.0865], ["Sc", "4i", 0.4979, 0, 0.7489], ["Ge", "4i", 0.3331, 0, 0.6662], ["As", "2a", 0, 0, 0], ["S", "2c", 0, 0, 0.5], ["S", "4i", 0.3345, 0, 0.1656]], "relaxed_in": "r²SCAN", "starting_structure": "a calculated one from the Alexandria database"}, "ground_state": {"method": "r²SCAN", "program": "our DFT code", "energy_above_hull_meV_per_atom": 12, "magnetic_order": "none"}, "run_times": {"this_property": ["Our DFT code, r²SCAN single point with Bader charges (12 atoms, 450 k-points): 22 s on 16 vCPUs (AMD EPYC)."]}}